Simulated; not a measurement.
{"formula": "LiTlDyCl5", "space_group": "C2/c", "property": "refractive index and optical absorption", "method": {"name": "r²SCAN+rVV10 by independent particles, moved to HSE06's gap, without excitons, local fields, phonons or spin–orbit coupling", "program": "our DFT code", "known_error": "We have no test with 4f electrons held in the core, and in our tests on 54 other crystals with direct gaps over 1.2 eV, it missed the refractive index measured below the gap by 3% on average."}, "notes": ["If p, d or f levels of Tl form a band edge, spin–orbit coupling mixes them, which can brighten a weak or forbidden transition, though not one that parity forbids, and can shrink the spread between polarisations. The 4f electrons of Dy are held in the core, so every transition from or to them is missing, and the real crystal can absorb light below these onsets.", "The onsets share the error of HSE06's gap. In our tests on ten halides of Tl or Pb, HSE06 without spin–orbit coupling missed the measured gap by 0.3 eV on average, either way.", "In our tests on five halides of Tl or Pb, HSE06's gap with the coupling was 0.4 to 1.0 eV narrower than the measured one.", "Coordinates of k are in the reciprocal axes of the conventional cell.", "The remaining notes are on the crystal's structure and ground state.", "Dy is calculated as trivalent, with its 4f electrons held in the core, so their moment and levels are left out. Its PAW file is pslibrary's, regenerated with an added f projector that was set by agreement with VASP.", "The gap in r²SCAN+rVV10 is usually too narrow, but the 4f levels that are left out, above all Pr's and Tb's, can really lie inside a wide gap, and make the real one narrower still.", "With spin–orbit coupling a gap in r²SCAN+rVV10 is usually too narrow, so it needn't be nearer the real one than the gap without.", "The ground state's values with spin–orbit coupling are our DFT code's without it, plus the changes that VASP finds in r²SCAN, since our DFT code can't add it with our PAW files that hold 4f electrons in the core."], "caution": "Some of these results are doubtful; see the notes after them.", "values": {"refractive_index_at_long_wavelengths": 1.79, "electronic_permittivity": 3.19, "refractive_index_at_589_nm": 1.82, "refractive_index_at_589_nm_by_polarisation": {"at 13° from c": 1.78, "along b": 1.84, "at 33° from a": 1.85}, "birefringence_at_long_wavelengths": 0.062, "birefringence_at_589_nm": 0.069, "abbe_number": 32, "onset_of_direct_absorption_at_1_per_μm_eV": 5.48, "onset_above_band_gap_eV": 0.21, "onset_of_direct_absorption_at_10_per_μm_eV": 5.82, "direct_absorption_at_589_nm_per_μm": 0, "efficiency_of_an_ideal_solar_cell_0.5_μm_thick_by_direct_absorption_percent": 0.0}, "structure": {"cell": {"a": 8.467, "b": 11.79, "c": 9.647, "beta": 110.54}, "sites": [["Li", "4e", 0, 0.3143, 0.25], ["Tl", "4e", 0, 0.6415, 0.25], ["Dy", "4a", 0, 0, 0], ["Cl", "4e", 0, 0.9123, 0.25], ["Cl", "8f", 0.115, 0.1989, 0.1124], ["Cl", "8f", 0.188, 0.4298, 0.4429]], "relaxed_in": "r²SCAN+rVV10", "starting_structure": "a calculated one from the Alexandria database"}, "ground_state": {"method": "r²SCAN+rVV10", "program": "our DFT code", "energy_above_hull_meV_per_atom": 47, "magnetic_order_without_4f_moments": "none"}, "notes_on_the_results": {"notes": ["Every transition is moved up by 0.68 eV, which makes the least direct gap 5.33 eV, as in HSE06. The band gap in HSE06 is 5.27 eV, and without phonons nothing is absorbed between the two.", "The transition across r²SCAN+rVV10's least direct gap, at a point near k = (0.2, 0, −0.2), is forbidden or nearly so: its Kane energy 2|p|²/m is under 0.01 eV. The first transition at that point whose mean Kane energy is 1 eV or more lies 0.62 eV higher.", "Some polarisation reaches 1 per μm at 5.46 eV, and at 5.70 eV all of them do, a spread of 0.24 eV. The first polarisation lies at 12° from a and the last at 35° from c, 87° apart.", "Up to 12 eV, the mean ε₂, smoothed by 0.1 eV, has peaks of 5.9 at 7.1 eV and 3.6 at 9.6 eV.", "Spin–orbit coupling, which is left out, narrows the least direct gap by an estimated 0.22 eV, and may move the onsets by as much.", "The remaining notes are on the crystal's structure and ground state.", "The ground state's band edges weren't searched for again with spin–orbit coupling, so its gap with that may be too wide."]}, "run_times": {"this_property": ["Our DFT code, HSE06 single point with band energies (16 atoms, 12 k-points, bands at 7 k-points): 2.0 min on 16 vCPUs (AMD EPYC).", "Our DFT code, r²SCAN+rVV10 single point with independent-particle optics (16 atoms, 45 k-points, 152 bands, k·p interpolation between the k-points): 2.8 min on 4 vCPUs (Intel Xeon).", "Our DFT code, r²SCAN+rVV10 single point with independent-particle optics (16 atoms, 45 k-points, 1 k-point for the optics, 55 empty bands): 57 s on 4 vCPUs (Intel Xeon).", "Together these used 47 vCPU-minutes."]}}